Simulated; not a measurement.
{"formula": "NiAs2O4", "space_group": "P4_2/mbc", "property": "electronic permittivity and Born charges", "method": {"name": "HSE06 perturbation theory, with the ions held, on the structure from r²SCAN+U (U = 2.4 eV on Ni), in its magnetic order", "program": "dft", "known_error": "In our tests of HSE06 on 15 magnetic insulators, beside four in which it gave no value or didn't finish, the electronic permittivity was typically 6% from the measured one, and no crystal's mean error was much over 10%, except in two compounds of Eu, whose values were 20 and 51% too high."}, "notes": ["The indices and the reflectance, at normal incidence, hold well below the gap and above the vibrations, and the polarisability is by Clausius and Mossotti's relation. A single permittivity is a mean over directions, and the single index and the reflectance follow from the mean electronic permittivity. The principal indices are listed lowest first, and the birefringence is their spread.", "Tensors have x along a and y in the plane of a and b, and a Born tensor is that of the atom at its site's listed position, with a row for each direction of the field. An element's sites are numbered in the structure's order.", "The structure's stability wasn't tested in HSE06.", "The remaining notes are on the crystal's structure and ground state.", "In our tests on oxides of divalent Mn or Ni, the gap in r²SCAN with a U was mostly too narrow, by up to 1.8 eV.", "r²SCAN+U can choose the wrong magnetic order, or give one to a crystal that really has none."], "caution": "Some of these results are doubtful; see the notes after them.", "values": {"electronic_permittivity": 3.91, "refractive_index": 1.98, "principal_refractive_indices": [1.932, 1.932, 2.065], "birefringence": 0.133, "reflectance_below_the_gap": 0.108, "electronic_polarisability_Å3_per_formula_unit": 11.3, "electronic_permittivity_tensor": [[3.73, 0, 0], [0, 3.73, 0], [0, 0, 4.26]], "born_charges_e": [{"site": "Ni", "mean": 2.23, "tensor": [[2.34, -0.06, 0], [-0.06, 2.34, 0], [0, 0, 2.01]]}, {"site": "As", "mean": 2.87, "tensor": [[2.31, -0.75, 0], [-0.52, 2.69, 0], [0, 0, 3.59]]}, {"site": "O1", "mean": -2.11, "tensor": [[-1.58, -0.28, 0.5], [-0.28, -1.58, -0.5], [1.13, -1.13, -3.16]]}, {"site": "O2", "mean": -1.87, "tensor": [[-1.31, 0.91, 0], [0.23, -2.87, 0], [0, 0, -1.44]]}]}, "structure": {"cell": {"a": 8.263, "c": 5.642}, "sites": [["Ni", "4d", 0, 0.5, 0.25], ["As", "8h", 0.1709, 0.1848, 0], ["O", "8g", 0.1823, 0.6823, 0.25], ["O", "8h", 0.1368, 0.3917, 0]], "relaxed_in": "r²SCAN+U (U = 2.4 eV on Ni)", "starting_structure": "a calculated one from the Materials Project"}, "ground_state": {"method": "r²SCAN+U", "program": "dft", "energy_above_hull_meV_per_atom": 0, "magnetic_order": "antiferromagnetic"}, "notes_on_the_results": {"notes": ["The field's k-mesh was a little too coarse. So HSE06's response is corrected by half of the change that PBEsol+U shows from that mesh to a converged one, since HSE06's electronic permittivity changed by about that share in our tests. Uncorrected, the mean electronic permittivity is 3.87."]}, "run_times": {"this_property": ["HSE06 single point (28 atoms, 8 k-points, spin-polarised): 25 s on 16 vCPUs (AMD EPYC).", "HSE06 DFPT permittivity and Born charges with their ground state (28 atoms, 8 k-points, spin-polarised): 21 min on 32 vCPUs (AMD EPYC).", "PBEsol+U single point (28 atoms, 24 k-points, spin-polarised): 21 s on 4 vCPUs (Intel Xeon Platinum 8488C).", "PBEsol+U single point (28 atoms, 175 k-points, spin-polarised): 14 s on 16 vCPUs (AMD EPYC).", "PBEsol+U single point with band energies (28 atoms, 175 k-points, bands at 35 k-points, spin-polarised): 4 s on one H100 GPU.", "PBEsol+U single point with band energies (28 atoms, 175 k-points, bands at 10 k-points, spin-polarised): 26 s on 16 vCPUs (AMD EPYC).", "PBEsol+U DFPT permittivity and Born charges with their ground state (28 atoms, 8 k-points, spin-polarised): 5.5 min on 4 vCPUs (Intel Xeon 6975P-C).", "PBEsol+U DFPT permittivity and Born charges with their ground state (28 atoms, 54 k-points, 96-point k-mesh for the field's response in a reduced basis, spin-polarised): 11 min on 16 vCPUs (Intel Xeon).", "Together these used 15 vCPU-hours and 4 s of an H100."]}}